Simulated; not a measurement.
{"material": "ZrTe₃ on Si(001)", "family": "metallic compounds on silicon and germanium", "design": {"semiconductor": "Si", "face": "(001)", "contact": "ZrTe3"}, "name": "ZrTe₃ on Si(001)", "semiconductor": "Si", "semiconductor_face": "(001)", "contact": "ZrTe3", "contact_structure": "relaxed from COD 1559502", "contact_space_group": "P2_1/m", "spin": "none, so any magnetic order is left out", "terminating_element": null, "segregated_element": null, "method": "Periodic cells of alternating semiconductor and contact, each with two interfaces and its own orientation of the contact, which takes the strain. The learned potential PET-MAD chose each cell's endings and arrangement. Our DFT code then relaxed all but the semiconductor's middle in r²SCAN (PAW, 480 eV). A barrier joins r²SCAN's Fermi level to the bulk's HSE06 band edges through the electrostatic potential in that middle, with spin–orbit coupling in the valence edge. It and the interface energy are means of the cell's two interfaces. The interface energy is against the bulk semiconductor and the strained contact, whose strain energy is the learned potential's, at the chemical potentials given, which are in the middle of any range that is left free, and against the pure element for any added atoms. That with no reservoir has each cell at the potentials that favour it least, of those that the two crystals allow. A relaxation has settled once its forces are under 0.12 eV/Å and the next step promises under 0.03 eV, or once they are under 0.35 eV/Å and two steps have gained under 0.03 eV.", "check_against_measurements": {"summary": "This method failed its comparison with measurements on such contacts. Against published barriers of 12 compound contacts on Si and Ge, half of them sputtered nitrides and most with one reading, it was 0.30 eV off (root mean square). The difference between two contacts was 0.36 eV off, which is worse than the 0.26 eV of predicting none, and had the right sign in only 7 of 18 pairs that differ by 0.2 eV or more. Three of the nitrides, including the worst miss, had an amorphous layer at the interface, which the calculation lacks, but it fails without them too. SiGe and interface energies are unchecked. So these values are this method's, and aren't known to be a real contact's.", "properties": {}}, "notes": ["with one cell, the barrier is that of the arrangement found, and another search could give a different one", "every interface is clean and at 0 K; the search lets the outer 3 to 4 Å of each crystal mix, which for a reactive metal can take up most or all of the contact, as that may be only 11 Å thick", "the search is short and can miss the lowest arrangement, and the barriers have no image lowering or band bending", "the k-mesh is shifted to leave out the zone's centre, so states at a band's very edge aren't sampled; a negative barrier means that the Fermi level lies in the band, and its size is rough", "VASP supplied the band edges' small steps from the k-mesh to the true extrema, and the spin–orbit shift"], "electron_barrier_eV": 0.26, "hole_barrier_eV": 0.85, "hse06_band_gap_eV": 1.12, "interface_energy_J_per_m2": 0.64, "interface_energy_with_no_reservoir_J_per_m2": 1.19, "values_are": "means over the cells", "cells_without_a_result": 0, "barrier_standard_error_eV": 0.14, "barrier_standard_error_is": "from the 0.14 eV by which such a contact's cells usually scatter", "chemical_potentials_against_the_elements_eV": {"Si": 0.0, "Zr": -1.65, "Te": -0.55}, "cells": [{"contact_face": "(001)", "contact_strains_percent": [-3.5, -3.8], "area_angstrom2": 88.8, "formula": "Si109Te35Zr8", "electron_barrier_eV": 0.26, "hole_barrier_eV": 0.85, "interface_energy_J_per_m2": 0.64, "rough_electron_barriers_at_the_semiconductors_upper_and_lower_faces_from_the_field_in_its_middle_eV": [0.2, 0.32], "k_mesh": [4, 2, 1], "largest_force_eV_per_angstrom": 0.068, "relaxation_settled": true, "thickest_mixed_layer_angstrom": 0.1, "contact_atoms": 43, "contact_atoms_over_3.6_angstrom_from_the_semiconductors": 32, "structure_from_the_learned_potential": {"lattice_angstrom": [[7.693, 0.0, 0.0], [0.0, 11.539, 0.0], [-0.005, -3.192, 41.008]], "species": ["Te", "Te", "Te", "Te", "Te", "Te", "Si", "Si", "Si", "Si", "Si", "Si", "Si", "Si", "Si", "Si", "Si", "Si", "Si", "Si", "Si", "Si", "Si", "Si", "Si", "Si", "Si", "Si", "Si", "Si", "Si", "Si", "Si", "Si", "Si", "Si", "Si", "Si", "Si", "Si", "Si", "Si", "Si", "Si", "Si", "Si", "Si", "Si", "Si", "Si", "Si", "Si", "Si", "Si", "Si", "Si", "Si", "Si", "Si", "Si", "Si", "Si", "Si", "Si", "Si", "Si", "Si", "Si", "Si", "Si", "Si", "Si", "Si", "Si", "Si", "Si", "Si", "Si", "Si", "Si", "Si", "Si", "Si", "Si", "Si", "Si", "Si", "Si", "Si", "Si", "Si", "Si", "Si", "Si", "Si", "Si", "Si", "Si", "Si", "Si", "Si", "Si", "Si", "Si", "Si", "Si", "Si", "Si", "Si", "Si", "Si", "Si", "Si", "Si", "Te", "Te", "Si", "Te", "Te", "Te", "Te", "Te", "Te", "Te", "Te", "Te", "Te", "Te", "Zr", "Zr", "Zr", "Zr", "Te", "Te", "Te", "Te", "Te", "Te", "Te", "Te", "Zr", "Zr", "Zr", "Zr", "Te", "Te", "Te", "Te", "Te", "Te", "Te", "Te"], "cartesian_positions_angstrom": [[0.526, 3.873, -13.989], [3.327, 3.864, -13.984], [1.928, 7.614, -13.206], [1.927, 0.11, -13.199], [5.775, 7.423, -13.2], [5.775, 0.284, -13.194], [0.011, 7.661, -11.571], [3.843, 7.66, -11.572], [3.844, 0.047, -11.567], [0.01, 0.047, -11.566], [0.723, 3.851, -11.444], [3.127, 3.848, -11.442], [3.865, 9.622, -10.255], [7.682, 9.622, -10.253], [0.059, 5.753, -10.206], [3.796, 5.752, -10.206], [0.055, 1.953, -10.202], [3.796, 1.951, -10.202], [5.774, 5.731, -8.903], [5.772, 1.969, -8.899], [1.928, 9.617, -8.883], [5.773, 9.617, -8.867], [1.927, 5.806, -8.78], [1.925, 1.897, -8.778], [5.773, 7.674, -7.52], [5.773, 0.022, -7.522], [5.772, 3.851, -7.486], [1.925, 11.509, -7.462], [1.926, 7.728, -7.46], [1.925, 3.851, -7.455], [3.86, -0.003, -6.128], [3.852, 3.847, -6.116], [3.86, 7.696, -6.126], [-0.009, -0.003, -6.127], [-0.003, 3.847, -6.115], [-0.008, 7.696, -6.126], [3.846, 1.923, -4.76], [3.846, 5.77, -4.76], [3.846, 9.616, -4.76], [0.0, 1.923, -4.76], [0.0, 5.77, -4.76], [0.0, 9.616, -4.76], [5.77, 9.616, -3.4], [5.77, 1.923, -3.4], [5.77, 5.77, -3.4], [1.923, 9.616, -3.4], [1.923, 1.923, -3.4], [1.923, 5.77, -3.4], [5.77, 11.539, -2.04], [5.77, 3.846, -2.04], [5.77, 7.693, -2.04], [1.923, 11.539, -2.04], [1.923, 3.846, -2.04], [1.923, 7.693, -2.04], [0.0, 7.693, -0.68], [0.0, 0.0, -0.68], [0.0, 3.846, -0.68], [3.846, 7.693, -0.68], [3.846, 0.0, -0.68], [3.846, 3.846, -0.68], [0.0, 9.616, 0.68], [0.0, 1.923, 0.68], [0.0, 5.77, 0.68], [3.846, 9.616, 0.68], [3.846, 1.923, 0.68], [3.846, 5.77, 0.68], [1.923, 5.77, 2.04], [1.923, 9.616, 2.04], [1.923, 1.923, 2.04], [5.77, 5.77, 2.04], [5.77, 9.616, 2.04], [5.77, 1.923, 2.04], [1.923, 7.693, 3.4], [1.923, 11.539, 3.4], [1.923, 3.846, 3.4], [5.77, 7.693, 3.4], [5.77, 11.539, 3.4], [5.77, 3.846, 3.4], [3.846, 3.846, 4.76], [3.846, 7.693, 4.76], [3.846, 0.0, 4.76], [0.0, 3.846, 4.76], [0.0, 7.693, 4.76], [0.0, 0.0, 4.76], [3.838, 5.774, 6.11], [3.853, 9.616, 6.138], [3.843, 1.914, 6.116], [7.697, 5.774, 6.109], [7.682, 9.616, 6.137], [7.692, 1.915, 6.116], [5.768, 5.791, 7.447], [5.767, 1.896, 7.469], [1.921, 1.91, 7.476], [1.92, 5.768, 7.476], [1.92, 9.604, 7.488], [5.768, 9.61, 7.532], [5.765, 3.852, 8.753], [1.919, 3.835, 8.828], [1.92, 11.529, 8.85], [1.92, 7.681, 8.856], [5.766, 7.663, 8.881], [5.766, 0.012, 8.908], [7.644, 3.883, 10.129], [3.885, 3.886, 10.13], [0.009, 7.626, 10.237], [3.83, 7.628, 10.237], [3.808, 11.531, 10.261], [0.031, 11.53, 10.261], [3.871, 2.003, 11.515], [7.658, 2.002, 11.517], [3.836, 9.565, 11.574], [-0.0, 9.563, 11.574], [0.101, 5.694, 11.613], [3.734, 5.697, 11.614], [1.92, 2.603, 13.128], [5.764, 5.744, 13.148], [1.917, 5.404, 13.175], [5.764, 1.885, 13.197], [5.765, 9.594, 13.218], [1.918, 9.47, 13.238], [0.003, 3.749, 16.654], [0.002, 9.511, 16.708], [3.845, 3.748, 16.655], [3.847, 9.51, 16.707], [7.692, 0.808, 16.677], [7.7, 6.576, 16.66], [3.841, 0.807, 16.676], [3.837, 6.574, 16.659], [5.77, 5.17, 18.378], [5.769, -0.596, 18.402], [1.923, 5.168, 18.382], [1.923, -0.594, 18.408], [5.77, 2.289, 19.604], [5.769, 8.053, 19.617], [1.924, 2.286, 19.61], [1.923, 8.051, 19.62], [-0.004, 5.167, 20.641], [-0.005, -0.606, 20.657], [3.847, 5.167, 20.642], [3.848, -0.606, 20.658], [-0.007, 2.29, 21.865], [-0.002, 8.047, 21.886], [3.857, 2.29, 21.866], [3.848, 8.047, 21.886], [5.765, 6.664, 23.628], [5.767, 0.896, 23.618], [1.918, 6.582, 23.545], [1.92, 0.806, 23.489], [5.776, 3.722, 23.574], [5.775, 9.484, 23.587], [1.93, 3.633, 23.638], [1.929, 9.399, 23.662]]}, "structure_relaxed_in_r2scan": {"lattice_angstrom": [[7.693, 0.0, 0.0], [0.0, 11.539, 0.0], [-0.006, -3.185, 41.091]], "species": ["Te", "Te", "Te", "Te", "Te", "Te", "Si", "Si", "Si", "Si", "Si", "Si", "Si", "Si", "Si", "Si", "Si", "Si", "Si", "Si", "Si", "Si", "Si", "Si", "Si", "Si", "Si", "Si", "Si", "Si", "Si", "Si", "Si", "Si", "Si", "Si", "Si", "Si", "Si", "Si", "Si", "Si", "Si", "Si", "Si", "Si", "Si", "Si", "Si", "Si", "Si", "Si", "Si", "Si", "Si", "Si", "Si", "Si", "Si", "Si", "Si", "Si", "Si", "Si", "Si", "Si", "Si", "Si", "Si", "Si", "Si", "Si", "Si", "Si", "Si", "Si", "Si", "Si", "Si", "Si", "Si", "Si", "Si", "Si", "Si", "Si", "Si", "Si", "Si", "Si", "Si", "Si", "Si", "Si", "Si", "Si", "Si", "Si", "Si", "Si", "Si", "Si", "Si", "Si", "Si", "Si", "Si", "Si", "Si", "Si", "Si", "Si", "Si", "Si", "Te", "Te", "Si", "Te", "Te", "Te", "Te", "Te", "Te", "Te", "Te", "Te", "Te", "Te", "Zr", "Zr", "Zr", "Zr", "Te", "Te", "Te", "Te", "Te", "Te", "Te", "Te", "Zr", "Zr", "Zr", "Zr", "Te", "Te", "Te", "Te", "Te", "Te", "Te", "Te"], "cartesian_positions_angstrom": [[0.534, 3.86, -13.996], [3.319, 3.859, -13.994], [1.924, 7.582, -13.202], [1.924, 0.126, -13.202], [5.77, 7.395, -13.182], [5.77, 0.306, -13.18], [0.014, 7.658, -11.559], [3.835, 7.659, -11.559], [3.834, 0.037, -11.559], [0.013, 0.038, -11.559], [0.728, 3.846, -11.45], [3.122, 3.846, -11.448], [3.863, 9.617, -10.254], [7.677, 9.617, -10.256], [0.052, 5.745, -10.212], [3.796, 5.746, -10.212], [0.051, 1.949, -10.211], [3.797, 1.947, -10.211], [5.77, 5.728, -8.902], [5.77, 1.968, -8.901], [1.922, 9.617, -8.885], [5.77, 9.618, -8.866], [1.924, 5.798, -8.786], [1.924, 1.896, -8.786], [5.77, 7.671, -7.526], [5.77, 0.024, -7.526], [5.769, 3.848, -7.487], [1.924, 11.511, -7.467], [1.924, 7.723, -7.467], [1.922, 3.846, -7.463], [3.859, -0.003, -6.129], [3.849, 3.847, -6.117], [3.859, 7.696, -6.128], [-0.012, -0.003, -6.129], [-0.004, 3.847, -6.117], [-0.012, 7.696, -6.129], [3.846, 1.923, -4.76], [3.846, 5.77, -4.76], [3.846, 9.616, -4.76], [0.0, 1.923, -4.76], [0.0, 5.77, -4.76], [0.0, 9.616, -4.76], [5.77, 9.616, -3.4], [5.77, 1.923, -3.4], [5.77, 5.77, -3.4], [1.923, 9.616, -3.4], [1.923, 1.923, -3.4], [1.923, 5.77, -3.4], [5.77, 11.539, -2.04], [5.77, 3.846, -2.04], [5.77, 7.693, -2.04], [1.923, 11.539, -2.04], [1.923, 3.846, -2.04], [1.923, 7.693, -2.04], [0.0, 7.693, -0.68], [0.0, 0.0, -0.68], [0.0, 3.846, -0.68], [3.846, 7.693, -0.68], [3.846, 0.0, -0.68], [3.846, 3.846, -0.68], [0.0, 9.616, 0.68], [0.0, 1.923, 0.68], [0.0, 5.77, 0.68], [3.846, 9.616, 0.68], [3.846, 1.923, 0.68], [3.846, 5.77, 0.68], [1.923, 5.77, 2.04], [1.923, 9.616, 2.04], [1.923, 1.923, 2.04], [5.77, 5.77, 2.04], [5.77, 9.616, 2.04], [5.77, 1.923, 2.04], [1.923, 7.693, 3.4], [1.923, 11.539, 3.4], [1.923, 3.846, 3.4], [5.77, 7.693, 3.4], [5.77, 11.539, 3.4], [5.77, 3.846, 3.4], [3.846, 3.846, 4.76], [3.846, 7.693, 4.76], [3.846, 0.0, 4.76], [0.0, 3.846, 4.76], [0.0, 7.693, 4.76], [0.0, 0.0, 4.76], [3.839, 5.774, 6.114], [3.855, 9.617, 6.137], [3.844, 1.916, 6.118], [7.701, 5.774, 6.115], [7.686, 9.617, 6.136], [7.695, 1.917, 6.118], [5.769, 5.792, 7.456], [5.769, 1.905, 7.473], [1.923, 1.918, 7.481], [1.923, 5.769, 7.486], [1.923, 9.605, 7.491], [5.77, 9.61, 7.53], [5.769, 3.856, 8.772], [1.922, 3.837, 8.84], [1.923, 11.534, 8.847], [1.923, 7.687, 8.86], [5.77, 7.668, 8.886], [5.769, 0.015, 8.893], [7.656, 3.896, 10.152], [3.882, 3.896, 10.152], [0.015, 7.631, 10.243], [3.831, 7.63, 10.242], [3.815, 11.536, 10.25], [0.03, 11.536, 10.25], [3.893, 1.993, 11.503], [7.644, 1.993, 11.502], [3.851, 9.577, 11.559], [-0.005, 9.577, 11.56], [0.094, 5.712, 11.623], [3.751, 5.712, 11.623], [1.922, 2.566, 13.103], [5.768, 5.706, 13.164], [1.922, 5.387, 13.154], [5.768, 1.882, 13.192], [5.769, 9.571, 13.204], [1.923, 9.512, 13.217], [0.0, 3.78, 16.654], [-0.0, 9.544, 16.706], [3.843, 3.78, 16.653], [3.845, 9.544, 16.706], [7.693, 0.791, 16.67], [7.698, 6.564, 16.672], [3.84, 0.791, 16.67], [3.835, 6.563, 16.672], [5.768, 5.172, 18.439], [5.768, -0.595, 18.458], [1.922, 5.171, 18.444], [1.922, -0.592, 18.465], [5.769, 2.29, 19.605], [5.768, 8.053, 19.628], [1.922, 2.292, 19.618], [1.922, 8.057, 19.633], [-0.005, 5.173, 20.682], [-0.006, -0.601, 20.694], [3.848, 5.173, 20.683], [3.849, -0.601, 20.694], [-0.011, 2.291, 21.846], [-0.004, 8.051, 21.872], [3.856, 2.292, 21.847], [3.849, 8.051, 21.871], [5.768, 6.692, 23.699], [5.768, 0.925, 23.68], [1.921, 6.619, 23.583], [1.921, 0.845, 23.524], [5.77, 3.706, 23.596], [5.77, 9.473, 23.612], [1.923, 3.626, 23.692], [1.923, 9.398, 23.714]]}}], "notes_on_the_results": {"notes": ["the search could add or remove atoms at the chemical potentials given, as if from a reservoir, and the interface energy includes what that gained; had the two crystals been their only source, with pure elements left over, the same cells would give 1.19 J/m², or less if those elements reacted in turn"]}, "run_times": ["structure search with the learned potential PET-MAD, 2 runs (152 to 162 atoms): 660 to 1,040 s each on 16 vCPUs (AMD EPYC).", "r²SCAN relaxation in our DFT code (152 atoms): 447 s on 16 vCPUs (Intel Xeon).", "r²SCAN single point in our DFT code (152 atoms): 264 s on 16 vCPUs (AMD EPYC)."]}